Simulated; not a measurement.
{"formula": "NpPuO5", "space_group": "C2/c", "property": "magnetic ground state among collinear orders", "method": {"name": "r²SCAN+U (U = 1 eV on Np and 1 eV on Pu)", "program": "dft", "known_error": "Our tests don't give its error for the magnetic order of a compound of Np or Pu, and it can choose the wrong order, or give one to a crystal that really has none."}, "notes": ["The moments are spins alone, and a site's is that within a sphere whose radius is about 0.4 of its atom's shortest bond.", "A label such as O1 counts that element's sites, in the structure's order.", "The values with spin–orbit coupling rest on a further run, with no atom moved and the spins started along c. All the others leave it out. A small change in an actinide's spin doesn't show that the coupling matters little.", "The moments on neptunium and plutonium are the spins alone, without the orbital moment, which opposes the spin and is usually as large or larger. The real moments on neptunium and plutonium, and their order, may be quite different, or they may vanish."], "caution": "Some of these results are doubtful; see the notes after them.", "values": {"magnetic_order": "ferromagnetic", "kind_of_order_is_decided_in_this_method": false, "net_moment_μB_per_formula_unit": 5.0, "magnetisation_T": 0.52, "site_moments_μB": {"Np": 1.6, "Pu": 2.75, "O1": -0.09, "O2": -0.15, "O3": -0.09}, "with_spin_orbit": {"sizes_of_spin_moments_μB": {"Np": 1.48, "Pu": 2.56}, "net_spin_moment_μB_per_formula_unit": 4.72}, "without_it_on_the_same_k_points": {"sizes_of_spin_moments_μB": {"Np": 1.6, "Pu": 2.75}, "net_spin_moment_μB_per_formula_unit": 5.0}, "list_of_orders": [{"order": "parallel spins", "energy_meV_per_magnetic_atom": 0}, {"order": "spins opposed in none of the Np–Pu pairs at 3.64 Å, none of the Pu–Pu pairs at 4.09 Å, none of the Np–Pu pairs at 4.11 Å and all at 4.19 Å", "energy_meV_per_magnetic_atom": 0.2}, {"order": "spins opposed in 1/4 of the Np–Pu pairs at 3.64 Å, half of the Pu–Pu pairs at 4.09 Å, 1/4 of the Np–Pu pairs at 4.11 Å and half at 4.19 Å", "energy_meV_per_magnetic_atom": 7.2}, {"order": "Np opposed to Pu (spins opposed in all of the Np–Pu pairs at 3.64 Å, none of the Pu–Pu pairs at 4.09 Å, all of the Np–Pu pairs at 4.11 Å and all at 4.19 Å)", "energy_meV_per_magnetic_atom": 19.4}]}, "structure": {"cell": {"a": 9.275, "b": 6.588, "c": 8.176, "beta": 115.54}, "sites": [["Np", "4e", 0, 0.458, 0.25], ["Pu", "4a", 0, 0, 0], ["O", "4e", 0, 0.0983, 0.25], ["O", "8f", 0.0128, 0.2941, 0.9698], ["O", "8f", 0.2225, 0.4634, 0.3526]], "relaxed_in": "r²SCAN+U (U = 1 eV on Np and 1 eV on Pu)", "starting_structure": "a calculated one from the Alexandria database"}, "ground_state": {"method": "r²SCAN+U", "program": "dft", "energy_above_hull_meV_per_atom": 66}, "notes_on_the_results": {"notes": ["By their coarse meshes of k-points, the list's energies can be several meV off.", "The magnetic order is undecided, since the lowest states are too close to rank with confidence. One of them has opposed spins and no net moment, and the values are for another. The pairs that O bridges at over 140° are Pu–O–Pu at 4.09 Å (145°); and Np–O–Pu at 4.11 Å (141°) and 4.19 Å (174°).", "This is the lowest state found from 13 collinear starts. The list's distances and energies, per Np or Pu atom, are from rougher runs with fewer k-points, on the structure relaxed from parallel spins. With the full k-points, and relaxed only where that promised a gain, the best other state lies 0.3 meV per Np or Pu atom higher. The gap depends on the order: in r²SCAN+U and on the same k-points, another state, with opposed spins and no net moment, has a gap that is 0.11 eV wider. The list leaves out further states, from +7.2 up.", "The electrons with a U may settle in several states, and this is the lowest that a search found in this cell."]}}